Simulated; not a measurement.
{"formula": "C10H10FeN12O2", "space_group": "P2_1/c", "property": "orbital make-up of the electronic states", "method": {"name": "r²SCAN+rVV10, with Löwdin's projections of the states", "program": "our DFT code", "known_error": "In our tests on 61 crystals, our DFT code and VASP agreed within 0.05 eV on a centre and 1 point on a share nine times in ten, but another choice of orbitals often changes a share by 10 to 60% of itself, and typically moves a centre by 0.1 eV, or by 0.3 for an early metal's d and 0.7 for a metal's p."}, "notes": ["Our DFT code projects the states on free atoms' orbitals, made orthogonal by Löwdin's method, and our own script averages over energy, so counts and shares are approximate.", "A shell's centre is the mean energy of the middle 80% of its filled states, over all its element's atoms, and its marks are the means around their 10% and 90% points. Its count includes its share of the bonds, so a formally empty shell has one too.", "Energies are from the valence-band top, and states are counted down to −12 eV. A shell may have gaps between its marks, so its centre is a mean and needn't be a level. Weight in a distant band can pull a mark far out, and the centre too.", "The shares of the highest filled and the lowest empty state are means over any states that are degenerate with them. Those within 0.3 eV can differ, since a flatter band nearby can outweigh that state.", "The rest of the states lies in shells that aren't named, such as most elements' outer s, or in no orbital, as between the atoms. Most metals' empty p shells aren't projected on, so their neighbours' counts and shares take in part of that weight."], "caution": "Some of these results are doubtful; see the notes after them.", "values": {"filled_shells": {"Fe 3d": {"electrons_per_atom": 6.5, "centre_eV": -0.78, "lower_mark_eV": -5.3, "upper_mark_eV": 0.0}, "C 2p": {"electrons_per_atom": 2.3, "centre_eV": -6.3, "lower_mark_eV": -9.8, "upper_mark_eV": -2.3}, "O 2p": {"electrons_per_atom": 5.0, "centre_eV": -5.93, "lower_mark_eV": -9.5, "upper_mark_eV": -3.3}, "N 2p": {"electrons_per_atom": 3.2, "centre_eV": -5.29, "lower_mark_eV": -10.0, "upper_mark_eV": -2.5}, "H 1s": {"electrons_per_atom": 0.5, "centre_eV": -7.53, "lower_mark_eV": -9.8, "upper_mark_eV": -4.7}}, "shares_within_0.3_eV_of_the_valence_band_top_percent": {"Fe 3d": 85, "N 2p": 6, "C 2p": 5, "O 2p": 3, "the rest": 1}, "shares_within_0.3_eV_of_the_conduction_band_bottom_percent": {"N 2p": 57, "C 2p": 38, "Fe 3d": 1, "H 1s": 1, "the rest": 4}, "shares_of_the_highest_filled_state_percent": {"Fe 3d": 85, "N 2p": 5, "C 2p": 5, "O 2p": 3, "the rest": 1}, "shares_of_the_lowest_empty_state_percent": {"N 2p": 58, "C 2p": 36, "H 1s": 1, "O 2p": 1, "the rest": 4}}, "structure": {"cell": {"a": 6.119, "b": 10.773, "c": 10.415, "beta": 108.8}, "sites": [["Fe", "2a", 0, 0, 0], ["C", "4e", 0.0491, 0.2474, 0.57], ["C", "4e", 0.1162, 0.7027, 0.3729], ["C", "4e", 0.1251, 0.1254, 0.5828], ["C", "4e", 0.2742, 0.2101, 0.9382], ["C", "4e", 0.3486, 0.1671, 0.4523], ["O", "4e", 0.2401, 0.5254, 0.6782], ["N", "4e", 0.1243, 0.1678, -0.0025], ["N", "4e", 0.1813, 0.5846, 0.4012], ["N", "4e", 0.2228, 0.7466, 0.7928], ["N", "4e", 0.2758, 0.0841, 0.525], ["N", "4e", 0.334, 0.5629, 0.3362], ["N", "4e", 0.3574, 0.664, 0.2714], ["H", "4e", 0.0591, 0.0601, 0.6406], ["H", "4e", 0.2366, 0.6078, 0.7222], ["H", "4e", 0.3358, 0.1442, 0.8794], ["H", "4e", 0.396, 0.5121, 0.6744], ["H", "4e", 0.4697, 0.1354, 0.403]], "relaxed_in": "r²SCAN+rVV10", "starting_structure": "a measured one from the Crystallography Open Database"}, "ground_state": {"method": "r²SCAN+rVV10", "program": "our DFT code", "energy_above_hull_meV_per_atom": 255, "magnetic_order": "none"}, "notes_on_the_results": {"notes": ["What a shell has below the lowest energy that is counted, as in the 2s bands of N, O and F, is left out, so its count can be short. That limit may run through a band here, so the marks and centres of N 2p may depend on it.", "The remaining notes are on the crystal's structure and ground state.", "Its volume ends 10% smaller and its cell's b ends 6% shorter than in the measured structure from which it began. The calculation leaves out thermal and zero-point expansion.", "In our tests on crystals of molecules, so narrow a gap in r²SCAN+rVV10 was typically 40 to 50% narrower than HSE06's."]}, "run_times": {"this_property": ["Our DFT code, r²SCAN+rVV10 single point with density of states (70 atoms, 45 k-points, 360-point k-mesh for the density of states): 3.4 min on 16 vCPUs (Intel Xeon)."]}}